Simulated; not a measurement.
{"series": "Loss of OtBu from M(OtBu)5 as a radical, in the gas", "what_changes": "the central atom, M", "about": "These values are gathered from the members' own records, and the series may have further members that aren't given here. A pair of members is compared in the methods that have both. The methods disagree on it if two put it in opposite orders, each by more than any stated margin, and it's otherwise too close to tell if one is within that margin. Signs are counted likewise. A percentage is null where the mean size is within the margin. Agreement between methods doesn't show that they're right.", "quantities": [{"quantity": "the reaction's enthalpy at 298 K, in kJ/mol", "methods_and_checks": ["Single points, in Gaussian bases, on PBE0-D3(BJ) structures, with shared vibrational and spin–orbit terms. CCSD(T) is in a triple-zeta basis, with MP2's correction to quadruple zeta. A member may never have been made. The check that follows covers only the members that are marked as within it. On 30 measured transition metals' bond enthalpies (nearly all to F, Cl or methyl, and none of them to Zr or Hf), ωB97M-V is off by a mean of 18 kJ/mol (4.8%), and passes the marks that were set beforehand."], "members": [{"member": "Nb(OtBu)5", "ωB97M-V": 352.5, "PBE0-D3(BJ)": 338.5, "r²SCAN-D4": 346.2, "ωB97M(2)": 366.1}, {"member": "Ta(OtBu)5", "ωB97M-V": 419.7, "PBE0-D3(BJ)": 400.5, "r²SCAN-D4": 397.1, "ωB97M(2)": 427.5}, {"member": "Mo(OtBu)5", "note": "The methods disagree on the spin of Mo(OtBu)4: the triplet is lower in PBE0-D3(BJ) and r²SCAN-D4. Every value is for the singlet.", "ωB97M-V": 261.2, "PBE0-D3(BJ)": 264.2, "r²SCAN-D4": 275.0, "ωB97M(2)": 272.5}, {"member": "W(OtBu)5", "ωB97M-V": 288.9, "PBE0-D3(BJ)": 280.2, "r²SCAN-D4": 278.8, "ωB97M(2)": 289.8}], "agreement": {"margin": 4.0, "all methods": {"on_each_member's_sign": {"agree": 4, "disagree": 0}, "on_each_pair's_order": {"agree": 5, "disagree": 0, "too_close_to_tell": 1}}, "PBE0-D3(BJ) against ωB97M-V": {"on_each_member's_sign": {"agree": 4, "disagree": 0}, "on_each_pair's_order": {"agree": 6, "disagree": 0}, "mean_difference": -9.72, "mean_absolute_difference_as_percent_of_the_mean_size": 3.4, "mean_absolute_difference_in_changes_between_members_as_percent_of_their_mean_size": 13.3}, "r²SCAN-D4 against ωB97M-V": {"on_each_member's_sign": {"agree": 4, "disagree": 0}, "on_each_pair's_order": {"agree": 5, "disagree": 0, "too_close_to_tell": 1}, "mean_difference": -6.3, "mean_absolute_difference_as_percent_of_the_mean_size": 4.0, "mean_absolute_difference_in_changes_between_members_as_percent_of_their_mean_size": 21.0}, "ωB97M(2) against ωB97M-V": {"on_each_member's_sign": {"agree": 4, "disagree": 0}, "on_each_pair's_order": {"agree": 6, "disagree": 0}, "mean_difference": 8.4, "mean_absolute_difference_as_percent_of_the_mean_size": 2.5, "mean_absolute_difference_in_changes_between_members_as_percent_of_their_mean_size": 7.7}}}, {"quantity": "the length of the bond that breaks, in Å", "methods_and_checks": ["Relaxed in PBE0-D3(BJ), in the DFT code. On 33 measured gas-phase bond lengths, PBE0-D3(BJ) is off by a mean of 0.009 Å (0.5%), and passes the marks that were set beforehand."], "members": [{"member": "Nb(OtBu)5", "PBE0-D3(BJ)": 1.921}, {"member": "Ta(OtBu)5", "PBE0-D3(BJ)": 1.925}, {"member": "Mo(OtBu)5", "PBE0-D3(BJ)": 1.931}, {"member": "W(OtBu)5", "PBE0-D3(BJ)": 1.944}]}]}